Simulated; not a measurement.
{"formula": "TlCeHgTe3", "space_group": "Cmcm", "property": "relaxed structure and formation energy", "method": {"name": "r²SCAN+rVV10", "program": "our DFT code", "known_error": "On compounds with a large volume per atom in our tests, it missed measured formation enthalpies by 0.06 eV per atom and volumes by 1.7% on average. Its competing phases and elements may have used any of our builds. Put on one zero, their energies agreed within 0.13 meV per atom in nine of ten, but about one magnetic run in fifty ended in another state."}, "notes": ["A learned potential took the relaxation's first steps, and DFT finished it. No distortion of lower symmetry was looked for, except any that an order of spins or orbitals brings, so the crystal may be unstable against one.", "The values with spin–orbit coupling rest on a further run, with no atom moved and the spins started along c. All the others leave it out. In our tests on six compounds, our DFT code and VASP differed by 0.01 eV per atom on average in the coupling's effect on the formation energy.", "The hull is built from a list of measured and predicted phases of these elements, in the same method. Most of those were relaxed by a learned potential and then loosely by DFT, which in a few left the potential's cell as it was.", "Without spin–orbit coupling, which lowers free atoms of Tl, Pb, Bi and Po, the cohesive energy is too high.", "A label such as Te1 counts that element's sites, in the structure's order.", "Our list of phases has no other structure of this formula, so none was compared.", "r²SCAN leaves the 4f electron of trivalent Ce at the Fermi level, which can make an insulator a metal. A partly filled 4f shell has several states in r²SCAN, and a calculation can end in one that is up to 0.1 eV per atom above the lowest.", "Its gap is called direct or indirect in the zone of the magnetic cell, which is twice as large as the crystal's primitive cell and folds its bands.", "r²SCAN+rVV10 can choose the wrong magnetic order, or give one to a crystal that really has none.", "The moment on Ce is the spin alone, without the orbital moment, which opposes the spin and is usually larger."], "caution": "Some of these results are doubtful; see the notes after them.", "values": {"formation_energy_eV_per_atom": -0.887, "energy_above_hull_meV_per_atom": 0, "cohesive_energy_eV_per_atom": 3.38, "band_gap_eV": 0.82, "gap_is_direct": true, "least_direct_gap_eV": 0.82, "density_g_per_cm3": 7.59, "volume_Å3_per_atom": 33.84, "magnetic_order": "antiferromagnetic", "kind_of_order_is_decided_in_this_method": true, "net_moment_μB_per_formula_unit": 0.0, "formation_energy_with_spin_orbit_eV_per_atom": -0.869, "band_gap_with_spin_orbit_eV": 0.74, "dimensions_of_bonding": 3, "is_polar": false, "nearest_neighbours_Å": {"Hg–Te": 2.81, "Ce–Te": 3.21, "Tl–Te": 3.48}, "neighbours": {"Tl": "8 Te (2 at 3.48, 4 at 3.54 and 2 at 4.03 Å) and 2 Hg at 3.85 Å", "Ce": "6 Te (4 at 3.21 and 2 at 3.22 Å) and 4 Hg at 3.77 Å [CeTe₆ octahedron, angles 86 to 94°]", "Hg": "4 Te (2 at 2.81 and 2 at 2.90 Å) and 4 Ce at 3.77 Å [HgTe₄ tetrahedron, angles 103 to 111°]", "Te1": "2 Hg at 2.90 Å (103° apart), 2 Ce at 3.22 Å and 2 Tl at 3.48 Å", "Te2": "1 Hg at 2.81 Å, 2 Ce at 3.21 Å and 3 Tl (2 at 3.54 and 1 at 4.03 Å)"}, "lowest_mixture_of_other_formulas": [{"formula": "Tl2Hg3Te4", "space_group": "C2/c", "share_of_atoms": 0.395, "formation_energy_eV_per_atom": -0.239, "structure_is_from": "the Materials Project"}, {"formula": "TlCeTe2", "space_group": "R-3m", "share_of_atoms": 0.316, "formation_energy_eV_per_atom": -1.244, "structure_is_by_analogy": true}, {"formula": "Ce10Te19", "space_group": "P4_2/n", "share_of_atoms": 0.254, "formation_energy_eV_per_atom": -1.563, "structure_is_from": "the Materials Project"}, {"formula": "Hg", "share_of_atoms": 0.035}], "energy_above_that_mixture_meV_per_atom": -2}, "structure": {"cell": {"a": 4.533, "b": 15.134, "c": 11.839}, "sites": [["Tl", "4c", 0, 0.2408, 0.25], ["Ce", "4a", 0, 0, 0], ["Hg", "4c", 0, 0.5351, 0.25], ["Te", "4c", 0, 0.9154, 0.25], ["Te", "8f", 0, 0.357, 0.5567]], "relaxed_in": "r²SCAN+rVV10", "before_relaxation": {"source": "a calculated one from the Open Quantum Materials Database", "space_group": "Cmcm", "cell": {"a": 4.528, "b": 15.462, "c": 11.926}, "sites": [["Tl", "4c", 0, 0.2407, 0.25], ["Ce", "4a", 0, 0, 0], ["Hg", "4c", 0, 0.5358, 0.25], ["Te", "4c", 0, 0.9153, 0.25], ["Te", "8f", 0, 0.3563, 0.5566]]}}, "notes_on_the_results": {"notes": ["Through its 8 Te, Tl shares faces with 2 Tl, edges with 4 Tl, 6 Ce and 3 Hg, and corners with 4 Ce and 4 Hg. Through its 6 Te, Ce shares edges with 6 Tl, 2 Ce and 4 Hg, and corners with 4 Tl and 2 Ce (Ce–Te–Ce 133°). Through its 4 Te, Hg shares edges with 3 Tl and 4 Ce, and corners with 4 Tl and 2 Hg (Hg–Te–Hg 103°).", "The formation energy is relative to hcp Tl, fcc Ce, solid Hg and trigonal Te.", "Beside the open 4f shell of trivalent Ce, the gap in r²SCAN+rVV10 usually opens at the 4f levels, and one of this size was typically a third of HSE06's in our tests."]}, "run_times": {"relaxation_and_ground_state": ["The learned potential PET-MAD, first guess at the structure, which DFT may not use (12 atoms): 19 s on 4 vCPUs (AMD EPYC).", "Our DFT code, r²SCAN+rVV10 single point, 3 runs (12 atoms, spin-polarised): from 83 s to 5.1 min (both of those: 48 k-points, light settings) on 4 vCPUs (Intel Xeon), summing to 10 min.", "Our DFT code, r²SCAN+rVV10 single point, 10 runs (spin-polarised): from 70 s to 8.3 min (both of those: 24 atoms, 24 k-points, light settings) on 16 vCPUs (Intel Xeon), summing to 35 min.", "Our DFT code, r²SCAN+rVV10 single point (48 atoms, 36 k-points, spin-polarised): 44 min on 32 vCPUs (Intel Xeon).", "Our DFT code, r²SCAN+rVV10 relaxation, 3 runs (spin-polarised): from 3.2 min (12 atoms, 96 k-points, 2 steps) to 8.6 min (24 atoms, 48 k-points, 2 steps) on 16 vCPUs (Intel Xeon), summing to 18 min.", "Our DFT code, r²SCAN+rVV10 relaxation (48 atoms, 36 k-points, spin-polarised, 2 steps): 1.7 h on 32 vCPUs (Intel Xeon).", "Our DFT code, r²SCAN+rVV10 single point (12 atoms, 48 k-points, light settings): 17 s on 4 vCPUs (Intel Xeon).", "Our DFT code, r²SCAN+rVV10 single point (48 atoms, 32 k-points, spin-polarised, light settings): 4.0 min on 16 vCPUs (Intel Xeon).", "Our DFT code, r²SCAN+rVV10 relaxation (48 atoms, 36 k-points, spin-polarised, 2 steps): 6.1 min on 16 vCPUs (Intel Xeon).", "Our DFT code, r²SCAN+rVV10 single point with band energies, 4 runs (24 atoms, spin-polarised): from 93 s (20 k-points, bands at 13 k-points) to 6.3 min (48 k-points, bands at 30 k-points) on 16 vCPUs (Intel Xeon), summing to 19 min.", "Our DFT code, r²SCAN+rVV10+SOC single point with band energies (24 atoms, 20 k-points, bands at 13 k-points): 3.1 min on 16 vCPUs (AMD EPYC).", "Together these used 101 vCPU-hours."]}}